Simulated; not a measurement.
{"what": "The passage of one Li atom through monolayer 1T-ZrS₂ with one S vacancy in the upper face.", "series": ["Metals through monolayer 1T-ZrS₂ with one S vacancy in the upper face (the metal changes)", "Li through openings in monolayer 1T-ZrS₂ (the opening changes)", "Li through sheets with one chalcogen vacancy in the upper face (the sheet changes)"], "method": "Plane-wave PAW DFT in our DFT code, with a smooth cutoff about 330 eV, Gaussian smearing of 0.01 eV, a dipole correction and a search for lower electronic states at each minimum and top. Structures, and every value that names no other method, are from r²SCAN+rVV10 on Γ alone, at its own lattice constant. The values of HSE06+rVV10, rev-vdW-DF2, RPBE are single points at those structures, and not their own minima or saddles. HSE06's rVV10 has our DFT code's own fitted damping. RPBE has no dispersion. Each value under energies includes the change that r²SCAN+rVV10 gave on a Γ-centred 3×3 k-mesh. The periodic cell is neutral, with one guest, and the sheet free-standing, with no substrate, metal film or field. Energies are static, with no zero-point or thermal terms, and with collinear spin and no spin–orbit coupling.", "search": "The learned potential PET-MAD-S 1.6 proposed the structures: it dropped the atom on up to ten spots of each face (or of one, where they're alike) and put it at 16 random places in the sheet, all within 2.7 Å of the defect's middle, and relaxed 9 ways through, of which 2 had their minima relaxed in DFT. The minima and tops given here were then relaxed in r²SCAN+rVV10, with every atom free and the cell fixed, the tops by a climbing elastic band. The atom was also dropped into the widest channel in r²SCAN+rVV10 itself. The path is the lowest over all those hops, which may be joined through copies by symmetry. Hops that looked far lower than the highest weren't climbed. No path was tried on which the atom stays behind in place of one of the sheet's, so a lower route may exist.", "lab_check": "The barriers are unchecked, as we found no measured one for a metal's passage through a known opening. Against related measurements, mostly on supported sheets or bulk crystals, r²SCAN+rVV10 missed two of our marks. Taking a top under the free atom's energy plus 0.3 eV as passable, it gave 4 of 5 reported outcomes (3 of them inferred with DFT's help), but not the only one that was blocked, Au at bilayer silica. For K on graphene it gave a binding 46% (0.46 eV) stronger, and a height just over 7% lower, than those on graphite, against marks of 25% and 7%. It met our marks on 6 bond lengths in graphene's holes (1.2% off on average; 4 are EXAFS fits of N-doped carbon powders) and on adatoms' sites and magnetism (5 of 6 right, but not Co's site).", "known_errors": "The search can miss a lower path or minimum. A second one, with other random starts and twice the effort, moved 5 of 58 random cases' barriers by over 0.1 eV: one down by 0.4 eV (53%), and four up by 8 to 14%. Another learned potential led DFT to a barrier over 0.1 eV lower in 2 of 27 (by 4 to 5%), and to such a deeper minimum in 1 of 28 (by 7% of its binding). Cells about twice as large moved 10 barriers by 0.05 eV on average (1.5% of their mean, but 45% of the smallest), and their binding energies by up to 7%, though the cases that depend most on the k-mesh weren't among them. In 4 cases VASP, on the same structures, differed by up to 0.02 eV in the barrier (at most 8%) and up to 0.13 eV in the binding energy (29% of that one).", "definitions": "A minimum counts if the guest has pulled none of the sheet's atoms from its place and lies within 3.5 Å of the defect's axis, or else only where no other was found. A landing is the lowest such one that an atom dropped from that side relaxed into, which can lie within the sheet, or at which the proposed paths stopped at over 1.9 Å from the middle on that side, if the way from there has the same top. A barrier is the path's top over that landing, so it leaves out the energy to get away again afterwards. The binding energy is the free atom's and the empty sheet's, less that of the deepest minimum that counts, which needn't lie on the path. A height is over the sheet's middle plane, as that lies about the atom. The solid metal is bcc Li.", "empty_sheet": {"cell": "Zr16S31", "unstrained_lattice_constant_A": 3.678, "faces_are_alike": false, "widest_straight_channel_radius_to_the_nuclei_A": 2.06, "cell_moment_muB": {"r²SCAN+rVV10": 0.0, "HSE06+rVV10": 0.0, "rev-vdW-DF2": 0.0, "RPBE": 0.0}, "highest_filled_and_lowest_empty_level_from_the_upper_vacuum_eV": {"r²SCAN+rVV10": [-5.3, -5.15], "HSE06+rVV10": [-5.33, -5.0]}, "about": "This is the lowest form that was found from starts near the plain cut. One whose atoms have hopped to other sites could be lower.", "largest_move_as_the_opening_relaxed_A": 0.44}, "free_atom_moment_muB": {"r²SCAN+rVV10": 1.0, "HSE06+rVV10": 1.0, "rev-vdW-DF2": 1.0, "RPBE": 1.0}, "energies": {"barrier_from_above_eV": {"r²SCAN+rVV10": 2.21, "HSE06+rVV10": 2.04, "rev-vdW-DF2": 2.02, "RPBE": 2.1}, "barrier_from_below_eV": {"r²SCAN+rVV10": 2.12, "HSE06+rVV10": 1.95, "rev-vdW-DF2": 1.94, "RPBE": 2.01}, "binding_energy_eV": {"r²SCAN+rVV10": 2.99, "HSE06+rVV10": 2.88, "rev-vdW-DF2": 2.95, "RPBE": 2.75}, "top_over_the_free_atom_eV": {"r²SCAN+rVV10": -0.78, "HSE06+rVV10": -0.85, "rev-vdW-DF2": -0.93, "RPBE": -0.65}, "deepest_minimum_over_the_solid_metal_eV": {"r²SCAN+rVV10": -1.37}, "top_over_the_solid_metal_eV": {"r²SCAN+rVV10": 0.84}, "deepest_minimum_over_an_adatom_on_the_perfect_sheet_eV": {"r²SCAN+rVV10": 0.08, "HSE06+rVV10": 0.07, "rev-vdW-DF2": 0.08, "RPBE": 0.08}, "top_over_an_adatom_on_the_perfect_sheet_eV": {"r²SCAN+rVV10": 2.29, "HSE06+rVV10": 2.1, "rev-vdW-DF2": 2.1, "RPBE": 2.18}}, "agreement": {"barrier_from_above": "The 4 functionals span 0.19 eV (9% of r²SCAN+rVV10's value), and agree on the sign.", "binding_energy": "The 4 functionals span 0.24 eV (8% of r²SCAN+rVV10's value), and agree on the sign.", "top_over_the_free_atom": "The 4 functionals span 0.28 eV (36% of r²SCAN+rVV10's value), and agree on the sign."}, "rates": {"about": "log₁₀ of the passages a second of an atom at the upper landing, by Arrhenius's law with an assumed, and not calculated, attempt frequency of 10¹³ per second. It leaves out getting away on the far side, and the atom's leaving by easier ways.", "at_100_C": {"r²SCAN+rVV10": -16.8, "HSE06+rVV10": -14.6, "rev-vdW-DF2": -14.3, "RPBE": -15.4, "spread_in_decades": 2.6}, "at_400_C": {"r²SCAN+rVV10": -3.5, "HSE06+rVV10": -2.3, "rev-vdW-DF2": -2.1, "RPBE": -2.7, "spread_in_decades": 1.4}}, "landing_from_above": {"height_A": 2.74, "nearest_neighbours_A": {"S": [2.37, 2.39, 2.39]}, "guest_hirshfeld_moment_muB": 0.0, "guest_bader_charge_e": 0.91, "largest_move_of_a_sheet_atom_A": 0.12, "cell_moment_muB": {"r²SCAN+rVV10": 1.0, "HSE06+rVV10": 1.0, "rev-vdW-DF2": 1.0, "RPBE": 1.0}, "about_the_moments": "On the finer k-mesh r²SCAN+rVV10 gives the cell 1.23 μB, so these moments, and the splitting of any levels, come partly from the coarser one.", "highest_filled_and_lowest_empty_level_from_the_upper_vacuum_eV": {"r²SCAN+rVV10": [-4.8, -4.71], "HSE06+rVV10": [-4.85, -4.56]}}, "landing_from_below": {"height_A": -2.57, "nearest_neighbours_A": {"S": [2.38, 2.38, 2.39]}, "guest_hirshfeld_moment_muB": 0.0, "guest_bader_charge_e": 0.91, "largest_move_of_a_sheet_atom_A": 0.1, "cell_moment_muB": {"r²SCAN+rVV10": 1.0, "HSE06+rVV10": 1.0, "rev-vdW-DF2": 1.0, "RPBE": 1.0}, "about_the_moments": "On the finer k-mesh r²SCAN+rVV10 gives the cell 1.22 μB, so these moments, and the splitting of any levels, come partly from the coarser one.", "highest_filled_and_lowest_empty_level_from_the_upper_vacuum_eV": {"r²SCAN+rVV10": [-5.28, -5.19], "HSE06+rVV10": [-5.32, -5.04]}}, "top_of_the_path": {"height_A": -0.05, "nearest_neighbours_A": {"S": [2.31, 2.33, 2.33], "Zr": [2.65, 2.67, 2.67]}, "guest_hirshfeld_moment_muB": 0.0, "guest_bader_charge_e": 0.85, "largest_move_of_a_sheet_atom_A": 0.22, "cell_moment_muB": {"r²SCAN+rVV10": 1.0, "HSE06+rVV10": 1.0, "rev-vdW-DF2": 1.0, "RPBE": 1.0}, "highest_filled_and_lowest_empty_level_from_the_upper_vacuum_eV": {"r²SCAN+rVV10": [-5.27, -5.14], "HSE06+rVV10": [-5.36, -5.0]}, "energy_of_bending_the_sheet_alone_eV": 0.74}, "path": {"about": "From above to below, in r²SCAN+rVV10, without the finer mesh. Energies count from the landing from above, and the images' include the smearing's entropy.", "steps": [{"minimum_eV": 0.0, "height_A": 2.74, "nearest_neighbours_A": {"S": [2.37, 2.39, 2.39]}}, {"hop": "climbed", "top_eV": 2.26, "images_height_A": [2.74, 3.02, 2.99, 2.61, 2.26, 1.12, -0.05, -1.31, -2.57], "images_eV": [0.0, 0.3, 0.5, 0.73, 0.99, 2.03, 2.26, 1.32, 0.1], "images_cell_moment_muB": [1.0, 1.0, 1.0, 1.0, 1.0, 1.0, 1.0, 1.0, 1.0]}, {"minimum_eV": 0.1, "height_A": -2.57, "nearest_neighbours_A": {"S": [2.38, 2.38, 2.39]}}], "crosses_this_far_from_the_axis_A": 0.0, "higher_paths_tops_eV": [2.59]}, "structures": {"about": "Cartesian positions in Å, from r²SCAN+rVV10, of the guest and of 24 of the sheet's atoms about its way.", "cell": [[14.714, 0.0, 0.0], [-7.357, 12.742, 0.0], [0.0, 0.0, 17.0]], "empty": ["Zr -2.12 1.22 -0.30", "S -1.79 -1.03 -1.42", "S -1.84 3.08 1.37", "S -3.85 2.22 -1.59", "Zr 0.00 -2.44 -0.30", "S 1.75 -3.13 1.37", "S 0.00 -4.44 -1.59", "Zr 2.12 1.22 -0.30", "S 3.59 0.05 1.37", "S 1.79 -1.03 -1.42", "Zr 0.00 4.25 0.01", "S 1.84 3.08 1.37", "S 0.00 2.06 -1.42", "S -1.85 5.32 -1.41", "Zr 3.68 -2.12 0.01", "S 3.68 -4.26 -1.41", "S 5.53 -1.05 -1.41", "S 3.85 2.22 -1.59", "S 1.85 5.32 -1.41", "S -3.59 0.05 1.37", "S -5.53 -1.05 -1.41", "Zr -3.68 -2.12 0.01", "S -1.75 -3.13 1.37", "S -3.68 -4.26 -1.41"], "landing_from_above": ["Li -3.66 2.12 2.60", "Zr -2.11 1.21 -0.36", "S -1.79 -1.04 -1.41", "S -1.85 3.08 1.37", "S -3.83 2.22 -1.65", "Zr 0.00 -2.44 -0.26", "S 1.76 -3.14 1.39", "S -0.02 -4.43 -1.55", "Zr 2.11 1.22 -0.27", "S 3.60 0.04 1.39", "S 1.77 -1.03 -1.41", "Zr 0.03 4.28 0.00", "S 1.82 3.08 1.40", "S 0.00 2.08 -1.42", "S -1.82 5.31 -1.45", "Zr 3.68 -2.13 0.00", "S 3.68 -4.26 -1.42", "S 5.53 -1.05 -1.41", "S 3.83 2.23 -1.56", "S 1.88 5.33 -1.38", "S -3.60 0.06 1.39", "S -5.51 -1.08 -1.45", "Zr -3.69 -2.17 0.01", "S -1.76 -3.12 1.41", "S -3.67 -4.28 -1.39"], "landing_from_below": ["Li 0.00 0.00 -2.65", "Zr -2.13 1.24 -0.23", "S -1.77 -1.03 -1.43", "S -1.82 3.11 1.39", "S -3.83 2.21 -1.57", "Zr -0.01 -2.47 -0.21", "S 1.78 -3.13 1.39", "S 0.00 -4.42 -1.56", "Zr 2.13 1.25 -0.21", "S 3.60 0.02 1.39", "S 1.77 -1.02 -1.42", "Zr 0.00 4.30 0.01", "S 1.81 3.11 1.40", "S 0.00 2.05 -1.43", "S -1.85 5.30 -1.45", "Zr 3.73 -2.16 0.01", "S 3.66 -4.26 -1.43", "S 5.52 -1.04 -1.43", "S 3.83 2.20 -1.56", "S 1.86 5.30 -1.44", "S -3.60 0.03 1.38", "S -5.52 -1.05 -1.44", "Zr -3.72 -2.16 0.01", "S -1.79 -3.12 1.41", "S -3.66 -4.26 -1.43"], "top_of_the_path": ["Li -0.01 0.00 -0.12", "Zr -2.29 1.32 -0.37", "S -1.73 -1.00 -1.32", "S -1.88 3.09 1.34", "S -3.98 2.30 -1.67", "Zr -0.02 -2.65 -0.32", "S 1.74 -3.18 1.36", "S 0.01 -4.58 -1.65", "Zr 2.29 1.35 -0.32", "S 3.62 0.08 1.36", "S 1.72 -0.99 -1.29", "Zr 0.01 4.29 0.06", "S 1.87 3.10 1.39", "S 0.00 2.00 -1.32", "S -1.84 5.31 -1.42", "Zr 3.71 -2.14 0.07", "S 3.68 -4.24 -1.40", "S 5.51 -1.06 -1.40", "S 3.97 2.29 -1.65", "S 1.84 5.32 -1.41", "S -3.61 0.08 1.34", "S -5.52 -1.06 -1.42", "Zr -3.70 -2.16 0.06", "S -1.75 -3.17 1.39", "S -3.69 -4.25 -1.41"]}, "run_times": ["relaxation with r²SCAN+rVV10 in our DFT code (3 atoms): 7 s on 8 vCPUs (AMD EPYC).", "starting structures, relaxed by the learned potential PET-MAD-S 1.6 (47 atoms): 32 s on 4 vCPUs (AMD EPYC).", "r²SCAN+rVV10 relaxations in our DFT code, with searches for lower electronic states, 23 runs (47 to 48 atoms): 45 to 291 s each on 16 vCPUs (AMD EPYC).", "a search for resting places and paths, by the learned potential PET-MAD-S 1.6 (48 atoms): 342 s on 8 vCPUs (Intel Xeon).", "r²SCAN+rVV10 climbing elastic band in our DFT code, with a search for lower electronic states at its top, 2 runs (48 atoms): 568 to 882 s each on 16 vCPUs (AMD EPYC).", "single points in our DFT code, with searches for lower electronic states, by r²SCAN+rVV10, rev-vdW-DF2, RPBE, 5 runs (1 to 48 atoms): 42 to 624 s each on 16 vCPUs (AMD EPYC).", "HSE06+rVV10 single point in our DFT code, started from r²SCAN+rVV10's, with searches for lower electronic states, 5 runs (1 to 48 atoms): 14 to 46 s each on one H200.", "single points in our DFT code, with searches for lower electronic states, by r²SCAN+rVV10 (47 atoms): 52 s on 16 vCPUs (AMD EPYC).", "r²SCAN+rVV10 relaxation of the solid metal in our DFT code (1 atoms): 13 s on 8 vCPUs (AMD EPYC)."]}